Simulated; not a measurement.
{"formula": "Bi3MnS6", "space_group": "P2_1/m", "property": "phonon spectrum", "method": {"name": "harmonic phonons by finite displacements in r²SCAN", "program": "Our DFT code for the forces and phonopy 4.13 for the interpolation, with our own scripts for the force constants and sums", "known_error": "In our tests of r²SCAN, 11 of 136 crystals with a measured structure had an imaginary mode, and in 7 crystals whose lowest mode was at 20i to 73i cm⁻¹, VASP's lay within 9 cm⁻¹ of it."}, "notes": ["The force constants are from frozen waves at 8 distinct wavevectors, on a superlattice that is at least 7 Å across.", "The zone's boundary is listed only where a wave doubles the cell.", "The dispersion's lines are in the reciprocal axes of the conventional cell, and run from Γ up to the wave that doubles the primitive cell. A point with * is interpolated, which is least sure for the lowest branches, and can make a real mode imaginary. On a superlattice under 10 Å across, a low mode with * can be off by half or more, as one was in our test of HfVGe. Without the LO–TO splitting, its longitudinal modes may be too low at ζ = 0, and any interpolated point is less sure.", "A negative frequency is an imaginary one.", "Wavevectors q are in the reciprocal axes of the conventional cell.", "The vibrations are calculated without spin–orbit coupling, which can shift them with such heavy atoms.", "The remaining notes are on the crystal's structure and ground state.", "r²SCAN can choose the wrong magnetic order, or give one to a crystal that really has none."], "caution": "Some of these results are doubtful; see the notes after them.", "values": {"has_imaginary_modes": true, "most_imaginary_frequency_cm-1": -103, "most_imaginary_at": "q = (0, 0, 1/2)", "highest_frequency_cm-1": 375, "optical_frequencies_at_gamma_cm-1": [-102, 17, 25, 31, 35, 39, 42, 45, 49, 51, 52, 57, 58, 63, 64, 91, 95, 102, 109, 112, 113, 119, 126, 131, 134, 147, 151, 158, 162, 172, 177, 187, 188, 190, 204, 206, 218, 220, 227, 227, 231, 231, 239, 242, 244, 248, 249, 273, 274, 275, 293, 298, 307, 317, 321, 356, 373], "frequencies_at_zone_boundary_cm-1": {"q = (0, 0, 1/2)": [-103, 11, 17, 19, 25, 27, 31, 36, 40, 44, 46, 46, 47, 56, 59, 59, 64, 74, 78, 96, 105, 109, 113, 114, 115, 131, 136, 137, 149, 151, 162, 165, 177, 179, 187, 192, 197, 204, 214, 217, 225, 225, 230, 231, 232, 242, 244, 245, 249, 251, 273, 274, 275, 292, 301, 307, 317, 320, 371, 373], "q = (1/2, 0, 0)": [-102, 14, 19, 23, 26, 27, 30, 34, 40, 43, 43, 43, 46, 50, 57, 65, 66, 73, 90, 91, 103, 105, 110, 118, 118, 125, 128, 146, 146, 155, 159, 161, 175, 186, 187, 188, 195, 202, 215, 217, 217, 226, 228, 230, 233, 243, 244, 249, 254, 261, 268, 278, 281, 291, 298, 308, 316, 322, 359, 373], "q = (1/2, 0, 1/2)": [-102, 14, 18, 21, 31, 31, 35, 37, 39, 42, 43, 43, 49, 51, 57, 64, 65, 67, 80, 90, 104, 104, 110, 112, 116, 132, 133, 138, 140, 149, 162, 162, 176, 180, 186, 187, 199, 210, 214, 218, 220, 224, 230, 231, 231, 240, 243, 248, 250, 263, 268, 274, 284, 290, 300, 308, 316, 321, 366, 373], "q = (0, 1/2, 0)": [-17, -17, 42, 42, 46, 46, 52, 52, 54, 54, 63, 63, 77, 77, 86, 86, 88, 88, 98, 98, 110, 110, 126, 126, 138, 138, 148, 148, 160, 160, 170, 170, 176, 176, 183, 183, 190, 190, 214, 214, 232, 232, 236, 236, 240, 240, 251, 251, 254, 254, 262, 262, 271, 271, 295, 295, 312, 312, 347, 347], "q = (1/2, 1/2, 1/2)": [-14, -14, 44, 44, 44, 44, 53, 53, 55, 55, 62, 62, 78, 78, 84, 84, 89, 89, 96, 96, 107, 107, 124, 124, 137, 137, 151, 151, 165, 165, 172, 172, 174, 174, 183, 183, 191, 191, 209, 209, 222, 222, 238, 238, 239, 239, 249, 249, 256, 256, 264, 264, 274, 274, 296, 296, 312, 312, 347, 347], "q = (1/2, 1/2, 0)": [25, 25, 44, 44, 47, 47, 50, 50, 54, 54, 62, 62, 75, 75, 82, 82, 88, 88, 98, 98, 112, 112, 128, 128, 134, 134, 149, 149, 158, 158, 172, 172, 175, 175, 178, 178, 194, 194, 210, 210, 224, 224, 238, 238, 240, 240, 248, 248, 257, 257, 265, 265, 273, 273, 295, 295, 312, 312, 347, 347], "q = (0, 1/2, 1/2)": [27, 27, 42, 42, 49, 49, 51, 51, 53, 53, 63, 63, 74, 74, 87, 87, 91, 91, 97, 97, 107, 107, 125, 125, 132, 132, 152, 152, 162, 162, 170, 170, 175, 175, 178, 178, 196, 196, 211, 211, 231, 231, 237, 237, 242, 242, 248, 248, 255, 255, 262, 262, 271, 271, 296, 296, 312, 312, 347, 347]}, "dispersion_cm-1": {"(ζ, 0, 0)": {"ζ = 0": [-102, 0, 0, 0, 17, 25, 31, 35, 39, 42, 45, 49, 51, 52, 57, 58, 63, 64, 91, 95, 102, 109, 112, 113, 119, 126, 131, 134, 147, 151, 158, 162, 172, 177, 187, 188, 190, 204, 206, 218, 220, 227, 227, 231, 231, 239, 242, 244, 248, 249, 273, 274, 275, 293, 298, 307, 317, 321, 356, 373], "ζ = 1/4*": [-102, 10, 13, 17, 20, 22, 31, 34, 40, 42, 44, 47, 49, 50, 57, 63, 65, 67, 90, 93, 103, 107, 111, 116, 119, 127, 127, 142, 146, 152, 160, 160, 174, 181, 187, 188, 192, 202, 216, 217, 221, 226, 228, 230, 232, 236, 243, 243, 249, 257, 270, 276, 277, 294, 298, 307, 317, 322, 357, 373], "ζ = 1/2": [-102, 14, 19, 23, 26, 27, 30, 34, 40, 43, 43, 43, 46, 50, 57, 65, 66, 73, 90, 91, 103, 105, 110, 118, 118, 125, 128, 146, 146, 155, 159, 161, 175, 186, 187, 188, 195, 202, 215, 217, 217, 226, 228, 230, 233, 243, 244, 249, 254, 261, 268, 278, 281, 291, 298, 308, 316, 322, 359, 373]}, "(0, ζ, 0)": {"ζ = 0": [-102, 0, 0, 0, 17, 25, 31, 35, 39, 42, 45, 49, 51, 52, 57, 58, 63, 64, 91, 95, 102, 109, 112, 113, 119, 126, 131, 134, 147, 151, 158, 162, 172, 177, 187, 188, 190, 204, 206, 218, 220, 227, 227, 231, 231, 239, 242, 244, 248, 249, 273, 274, 275, 293, 298, 307, 317, 321, 356, 373], "ζ = 1/4*": [-23, 13, 19, 37, 38, 45, 48, 49, 59, 61, 66, 67, 68, 70, 74, 81, 83, 88, 91, 103, 108, 109, 114, 127, 134, 137, 155, 155, 158, 160, 165, 167, 171, 178, 182, 186, 196, 199, 204, 208, 224, 225, 229, 231, 237, 240, 243, 246, 247, 249, 259, 264, 265, 275, 296, 302, 313, 313, 348, 359], "ζ = 1/2": [-17, -17, 42, 42, 46, 46, 52, 52, 54, 54, 63, 63, 77, 77, 86, 86, 88, 88, 98, 98, 110, 110, 126, 126, 138, 138, 148, 148, 160, 160, 170, 170, 176, 176, 183, 183, 190, 190, 214, 214, 232, 232, 236, 236, 240, 240, 251, 251, 254, 254, 262, 262, 271, 271, 295, 295, 312, 312, 347, 347]}, "(0, 0, ζ)": {"ζ = 0": [-102, 0, 0, 0, 17, 25, 31, 35, 39, 42, 45, 49, 51, 52, 57, 58, 63, 64, 91, 95, 102, 109, 112, 113, 119, 126, 131, 134, 147, 151, 158, 162, 172, 177, 187, 188, 190, 204, 206, 218, 220, 227, 227, 231, 231, 239, 242, 244, 248, 249, 273, 274, 275, 293, 298, 307, 317, 321, 356, 373], "ζ = 1/4*": [-103, 10, 14, 15, 19, 24, 31, 34, 42, 44, 44, 48, 49, 55, 58, 60, 63, 69, 84, 95, 103, 109, 112, 115, 117, 130, 131, 143, 145, 151, 161, 164, 175, 178, 187, 191, 193, 202, 212, 218, 219, 226, 229, 231, 232, 240, 244, 246, 248, 249, 272, 274, 275, 292, 301, 307, 317, 321, 362, 375], "ζ = 1/2": [-103, 11, 17, 19, 25, 27, 31, 36, 40, 44, 46, 46, 47, 56, 59, 59, 64, 74, 78, 96, 105, 109, 113, 114, 115, 131, 136, 137, 149, 151, 162, 165, 177, 179, 187, 192, 197, 204, 214, 217, 225, 225, 230, 231, 232, 242, 244, 245, 249, 251, 273, 274, 275, 292, 301, 307, 317, 320, 371, 373]}}, "density_of_states": {"bin_width_cm-1": 20, "percent_of_modes": [2, 5, 10, 8, 7, 6, 5, 6, 8, 6, 4, 8, 9, 5, 3, 4, 0, 2, 1], "percent_imaginary": 1.5}, "mean_frequency_cm-1": null, "zero_point_energy_meV_per_atom": null, "vibrational_entropy_J_per_K_mol_atoms": null, "isochoric_heat_capacity_J_per_K_mol_atoms": null}, "structure": {"cell": {"a": 9.739, "b": 3.939, "c": 13.117, "beta": 100.57}, "sites": [["Bi", "2e", 0.1162, 0.25, 0.1189], ["Bi", "2e", 0.3745, 0.25, 0.8719], ["Bi", "2e", 0.654, 0.25, 0.4273], ["Mn", "2e", 0.0228, 0.25, 0.617], ["S", "2e", 0.1266, 0.25, 0.472], ["S", "2e", 0.4388, 0.25, 0.0938], ["S", "2e", 0.488, 0.25, 0.6798], ["S", "2e", 0.8242, 0.25, 0.3012], ["S", "2e", 0.8488, 0.25, 0.0406], ["S", "2e", 0.8823, 0.25, 0.7407]], "relaxed_in": "r²SCAN", "starting_structure": "a calculated one from the Alexandria database"}, "ground_state": {"method": "r²SCAN", "program": "our DFT code", "energy_above_hull_meV_per_atom": 62, "magnetic_order": "antiferromagnetic"}, "notes_on_the_results": {"notes": ["No Born charges could be had, so the LO–TO splitting is left out near Γ, and the top of each band of modes may be too low. So may the highest frequency, and any gap between the bands may be too wide or not be real.", "There are imaginary modes at 6 of the 8 wavevectors that were calculated. The lowest calculated mode is 103i cm⁻¹ at q = (0, 0, 1/2). It has 89% of its kinetic energy on S and 10% on Mn, and moves the atoms mostly along b. S moves furthest. So the crystal would distort at 0 K, unless zero-point motion prevents it. Heat can make such a structure stable, which harmonic phonons can't show.", "The sums over the modes don't count as values, since they need every mode to be real. With every imaginary mode, which is 1.5% of all, taken as a real one of the same size, the sums over the zone give a mean frequency of 163 cm⁻¹, a zero-point energy of 30.2 meV per atom, and at 298 K an entropy of 37.8 and a heat capacity of 23.4 J/(K·mol of atoms). The lowest gap in the spectrum runs from 322 to 345 cm⁻¹.", "The forces are those of its calculated antiferromagnetic order at 0 K.", "The remaining notes are on the crystal's structure and ground state.", "Without a U, the gap in r²SCAN of a compound with moments on an open d shell can be several times too narrow."]}, "run_times": {"this_property": ["Our DFT code, r²SCAN single point, 161 runs (spin-polarised): from 41 s (20 atoms, 128 k-points) to 5.6 min (40 atoms, 64 k-points) on 16 vCPUs, summing to 7.5 h.", "Our DFT code, PBEsol+U single point, 4 runs (20 atoms, spin-polarised): from 9 s (12 k-points, light settings) to 21 s (24 k-points) on 4 vCPUs (AMD EPYC), summing to 61 s.", "Our DFT code, PBEsol+U single point, 2 runs (20 atoms, spin-polarised): 18 s (96 k-points) and 20 s (84 k-points) on 16 vCPUs (AMD EPYC).", "Our DFT code, PBEsol+U search for the lowest filling of the orbitals, 2 runs (20 atoms, 6 k-points, spin-polarised, light settings): 14 to 21 s each on 4 vCPUs (AMD EPYC).", "Our DFT code, PBEsol+U relaxation (20 atoms, 42 k-points, spin-polarised, 9 steps): 41 s on 16 vCPUs (AMD EPYC).", "Our DFT code, PBEsol+U single point with band energies, 3 runs (20 atoms, 84 k-points, spin-polarised): from 19 s (bands at 15 k-points) to 65 s (bands at 117 k-points) on 16 vCPUs (AMD EPYC), summing to 2.2 min.", "phonopy, phonon spectrum and thermal properties from given force constants (20 atoms): 3 s on 4 vCPUs (Intel Xeon).", "phonopy, phonon density of states from given force constants (20 atoms): 2 s on 4 vCPUs (Intel Xeon).", "phonopy, phonon dispersion from given force constants (20 atoms): 2 s on 4 vCPUs (Intel Xeon).", "Together these used 121 vCPU-hours."]}}